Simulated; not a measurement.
{"formula": "Rb2U2SnSe6", "space_group": "C2/m", "property": "plasma frequency and Fermi velocity", "method": {"name": "r²SCAN+rVV10", "program": "The DFT code and BoltzTraP2 26.3.1", "known_error": "In our tests on 28 metals, its plasma frequencies missed the measured ones by 13% in the median and were mostly too high, most of all in the magnets Fe and FeSn, at 1.7 and 2.6 times the measured."}, "notes": ["BoltzTraP2 interpolated the bands from 1288 irreducible k-points. The sums over the Fermi surface are at 300 K, without spin–orbit coupling. The plasma frequency is Drude's, unscreened. All electrons are taken to have one mean free path λ, which isn't calculated. Correlations that make electrons heavier are left out.", "In reality an actinide's 5f bands are much changed by spin–orbit coupling and by correlation, which are left out, so these figures are only a rough guide wherever those bands reach the Fermi level.", "These are the figures of the magnetic order that is given, and can change much with that order.", "The remaining notes are on the crystal's structure and ground state.", "A partly filled 5f shell has several states in r²SCAN, and a calculation can end in one that is up to 0.1 eV per atom above the lowest, with another gap and another ranking of the magnetic orders.", "The ground state's moments on uranium are the spins alone, without the orbital moments that spin–orbit coupling brings. The real moments on uranium, and their order, may be quite different, or they may vanish.", "r²SCAN puts the filled 5f levels of uranium too high and the empty ones too low, which can close a gap, and then makes its magnetic order unreliable.", "The ground state's two gaps alone don't show whether spin–orbit coupling has inverted the bands.", "r²SCAN+rVV10 can give a metal moments that are too large, or that the real one lacks, and can choose the wrong order."], "caution": "Some of these results are doubtful; see the notes after them.", "values": {"plasma_frequency_eV": 0.46, "rms_fermi_velocity_1e5_m_per_s": 1.26, "resistivity_times_mean_free_path_1e-16_ohm_m2": 317, "lowest_plasma_frequency_eV": 0.02, "highest_plasma_frequency_eV": 0.69, "resistivity_times_mean_free_path_along_best_axis_1e-16_ohm_m2": 147, "resistivity_times_mean_free_path_along_worst_axis_1e-16_ohm_m2": null, "spin_polarisation_of_current_percent": 100}, "structure": {"cell": {"a": 7.323, "b": 12.722, "c": 8.271, "beta": 106.04}, "sites": [["Rb", "4g", 0, 0.159, 0], ["U", "4h", 0, 0.3339, 0.5], ["Sn", "2c", 0, 0, 0.5], ["Se", "4i", 0.2906, 0, 0.3039], ["Se", "8j", 0.2357, 0.1758, 0.6949]], "relaxed_in": "r²SCAN+rVV10", "starting_structure": "a calculated one from the Alexandria database"}, "ground_state": {"method": "r²SCAN+rVV10", "program": "dft", "energy_above_hull_meV_per_atom": 1, "magnetic_order": "ferromagnetic", "kind_of_order_is_decided_in_this_method": false}, "notes_on_the_results": {"notes": ["The plasma frequency is 0.69 eV along a, 0.41 along b and 0.02 normal to the ab plane, with a root mean square of 0.46.", "The resistivity times λ is 147 × 10⁻¹⁶ Ω m² along a, 382 along b and 75000 normal to the ab plane, with a harmonic mean of 317. A product of over 999 isn't given as a value, since it is only rough, and the k-mesh's noise can make it far too low.", "The mean plasma frequency is 0.46 eV for the majority spin and 0.00 eV for the minority spin, which add in squares. In these sums the two spins have 0.18 and 0.00 states per eV and atom. With one relaxation time, the current's spin polarisation is 100%, in favour of the majority spin.", "A plasma frequency under 0.2 eV may be mostly the k-mesh's noise.", "In this method it has few carriers, whose number rests on a slight overlap of the bands, so these figures are only rough.", "The remaining notes are on the crystal's structure and ground state.", "The magnetic order is undecided, since the lowest states are too close to rank with confidence."]}, "run_times": {"this_property": ["r²SCAN+rVV10 single point with band energies, 8 runs (11 atoms, 240 k-points, spin-polarised): from 89 s (bands at 462 k-points) to 4.0 min (bands at 320 k-points) on 16 vCPUs, summing to 19 min.", "BoltzTraP2, band interpolation and Boltzmann transport, 4 runs (11 atoms, 4 bands): from 2 s (72 irreducible k-points) to 7 s (1,288 irreducible k-points) on 4 vCPUs (AMD EPYC), summing to 14 s.", "Together these used 5.1 vCPU-hours."]}}